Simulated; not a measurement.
{"formula": "MgAu3Ge", "space_group": "P-1", "property": "electric field gradients and quadrupole couplings", "method": {"name": "r²SCAN", "program": "dft", "known_error": "These runs use's own PAW data, which differ from the ground state's."}, "notes": ["The gradients are for atoms at rest. Vzz is the tensor's principal value of largest size. A coupling is the size of eQVzz/h, for the isotope's tabulated quadrupole moment Q (Stone, IAEA, INDC(NDS)-0833, 2021). A site's number counts its element's sites in the structure's order.", "Spin–orbit coupling is left out, which can move the gradients at and beside Au. In our tests it moved some heavy elements' by next to nothing, and Bi's in Bi₂Se₃ by over half."], "caution": "Some of these results are doubtful; see the notes after them.", "values": {"sites": {"Mg": {"Vzz_1e21_V_per_m2": 0.37, "asymmetry": 0.97, "isotope": "25Mg", "quadrupole_coupling_size_MHz": 1.76, "highest_NQR_line_MHz": 0.468}, "Au1": {"Vzz_1e21_V_per_m2": -14.7, "asymmetry": 0.15, "Vzz_axis": "at 48° to its shortest bond (to Ge)", "isotope": "197Au", "quadrupole_coupling_size_MHz": 195, "highest_NQR_line_MHz": 97.8}, "Au2": {"Vzz_1e21_V_per_m2": -15.4, "asymmetry": 0.11, "Vzz_axis": "along its bonds to Au and Mg", "isotope": "197Au", "quadrupole_coupling_size_MHz": 203, "highest_NQR_line_MHz": 102}, "Au3": {"Vzz_1e21_V_per_m2": -22.8, "asymmetry": 0.17, "Vzz_axis": "towards a neighbouring Au", "isotope": "197Au", "quadrupole_coupling_size_MHz": 301, "highest_NQR_line_MHz": 151}, "Ge": {"Vzz_1e21_V_per_m2": -7.9, "asymmetry": 0.21, "isotope": "73Ge", "quadrupole_coupling_size_MHz": 37.4, "highest_NQR_line_MHz": 6.22}}}, "structure": {"cell": {"a": 5.06, "b": 4.962, "c": 7.501, "alpha": 71.25, "beta": 86.84, "gamma": 88.35}, "sites": [["Mg", "2i", 0.2165, 0.3457, 0.2987], ["Au", "2i", 0.2523, 0.9367, 0.1064], ["Au", "2i", 0.2636, 0.5366, 0.8948], ["Au", "2i", 0.2968, 0.7465, 0.4974], ["Ge", "2i", 0.223, 0.1179, 0.7181]], "relaxed_in": "r²SCAN", "starting_structure": "a calculated one from the Alexandria database"}, "ground_state": {"method": "r²SCAN", "program": "dft", "energy_above_hull_meV_per_atom": 130, "magnetic_order": "none"}, "notes_on_the_results": {"notes": ["By Löwdin's projections in the DFT code, Au1's d orbitals hold 9.70 electrons, and dxy + dx²−y² − (dxz + dyz)/2 − dz² is +0.04, with z along the axis of Vzz; Au2's d orbitals hold 9.74 electrons, and dxy + dx²−y² − (dxz + dyz)/2 − dz² is 0.00, with z along the axis of Vzz; Au3's d orbitals hold 9.74 electrons, and dxy + dx²−y² − (dxz + dyz)/2 − dz² is +0.02, with z along the axis of Vzz. These counts move charge from anions to cations, so they compare only between sites with like neighbours, and to about 0.03 electron. A positive imbalance makes Vzz more positive, but uneven p orbitals, which aren't counted, often outweigh it.", "The gradient at Au1, Au2 and Au3 is less sure than the known error says. Those of linear gold(I) were 11 to 38% too small, and those of square-planar gold(III) up to 1.9 mm/s off, most of all where the measured one is near zero.", "At Mg and Ge, a coarser mesh of k-points may change the gradient by up to a quarter, or by 0.04 × 10²¹ V/m² where it is small.", "Where the asymmetry is near 1, Vzz's sign and axis say little."]}, "run_times": {"this_property": ["r²SCAN single point with electric field gradients (10 atoms, 2,244 k-points): 3.5 min on 16 vCPUs (Intel Xeon).", "r²SCAN single point with electric field gradients on a coarser k-mesh as a check (10 atoms, 1,120 k-points): 45 s on 16 vCPUs (Intel Xeon).", "r²SCAN single point (10 atoms, 490 k-points): 24 s on 16 vCPUs (AMD EPYC).", "Together these used 74 vCPU-minutes."]}}